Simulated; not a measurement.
{"property": "binding energies and charge levels of a defect pair", "host": "monoclinic HfO₂", "formula": "HfO2", "space_group": "P2_1/c", "defect": "Mg on a site of Hf next to Ta on a site of Hf", "symbol": "Mg_Hf–Ta_Hf", "method": "The defects' values and the gaps are calculated by DFT, and not measured. The main ones are the hybrid HSE06's, with PBE0's and r²SCAN's beside them where those were obtained. The program is the DFT code (and for some runs version 0.2.0), a plane-wave PAW code, at 420 eV, with one mean-value k-point in each supercell. In every functional the cell is held at r²SCAN's lattice, and the host's sites and the distances between them are r²SCAN's. At each charge r²SCAN relaxed many starts in the small cell (sites, bonds made or broken, spins and random moves), and the best of those in the main cell. HSE06 then relaxed the best few at the charges that might be stable, with further starts where a carrier might settle on one atom. PBE0, whose gap is wider, relaxed HSE06's lowest states again. Charged cells have Kumagai and Oba's correction (Phys. Rev. B 89, 195205), by our own code, with the static permittivity. Band edges are the perfect crystal's in the same functional, a hybrid's from a coarse mesh plus r²SCAN's change to a fine one, and they aren't shifted to the measured gap. As a check of the size, r²SCAN's lowest structures were relaxed again in the large cell. There is no spin–orbit coupling, dispersion term or vibrational energy. Each run's spin is collinear and fixed. Open shells with no net spin were tried only on dangling bonds in a covalent crystal, or where some moments had turned over by themselves. Holes on separate anions were mostly tried only with parallel spins, so their net spin is undecided.", "known_error": "Against 60 measured levels of pairs, most of them in Si and none a deep one in an oxide, this method's HSE06 missed by 0.09 eV on average and by at most 0.42, so close levels or spins may be in the wrong order, and 14 of the 60 came out metastable or at or beyond a band's edge. Against 18 measured binding energies HSE06 missed by 0.21 eV on average and by at most 0.74, nearly always binding too strongly. Other functionals' values weren't checked against measurements. Levels in wide-gap oxides and nitrides are probably less sure, since they move with the share of exact exchange. The large cell moved about 95% of r²SCAN's levels and bindings by 0.09 eV or less, though it tends to move a layered host's further. Searching 61 defects again, with three times the random moves, found a lower state in HSE06 for 5 of them, by 0.2 to 0.5 eV, and at 7 of 183 stable charges.", "definitions": "The two parts are nearest neighbours of their kinds of site, and an interstitial lies beside its partner or on an atom beside it. A binding energy is the separate parts' energy less the pair's, so it's positive where they attract. At a fixed charge the parts share it in the cheapest way that their counted states allow, which may leave a hole (h⁺) or an electron (e⁻) to the crystal. At a given Fermi level each has its own stable charge, and electrons come and go at that level. A neutral defect is the lowest of its neutral state and its charged ones with their carriers given to the crystal, at the band's edge or self-trapped. Each charge has the lowest sites, shape and spin that were found for it, so a level may join states on unlike sites. Levels are thermodynamic. Stable charges, structures and unlabelled values are HSE06's. A level at or just beyond an edge is of a localised state, and may lie inside the real gap, above all where HSE06's is too narrow. Another functional's values are for the same charges, from its own valence band, and may lie outside its own gap. They're left out where no such state was obtained in it, or its lowest isn't counted. A state isn't counted if a carrier has over 30% of its weight spread on the far half of the atoms, so shallow, hydrogen-like levels are missing, and such a donor or acceptor shows as charged across the gap. Nor is one in which the host breaks down at an extreme charge, by joining its anions with more holes than the parts bring or by further atoms leaving their sites, though most that have a milder charge's shape do count, as do most pairs with v_O at +2. Such states weren't searched in full. A state's energy is its cell's less the perfect cell's, with its electrons exchanged at the valence band's top and no reservoir for its atoms. Its nearest atoms are in Å from its middle. An atom's moment is the spin in its share of the cell, which can be a neighbour's dangling bond's. A small v is a vacancy.", "notes_with_values_in_HSE06_unless_they_name_another_method": ["Some of these results are doubtful; see the notes after them."], "band_gap_eV": {"HSE06": 5.69, "PBE0": 6.45, "r2SCAN": 4.59}, "binding_energies": {"at_fixed_charge": [{"reaction": "Mg_Hf(0) + Ta_Hf(+1) → Mg_Hf–Ta_Hf(+1)", "binding_eV": {"HSE06": 0.2, "PBE0": 0.2, "r2SCAN": 0.19, "r2SCAN_in_the_large_cell": 0.21}}, {"reaction": "Mg_Hf(-2) + Ta_Hf(+1) → Mg_Hf–Ta_Hf(-1)", "binding_eV": {"HSE06": 0.6, "PBE0": 0.61, "r2SCAN": 0.59, "r2SCAN_in_the_large_cell": 0.58}}, {"reaction": "Mg_Hf(-2) + Ta_Hf(0) → Mg_Hf–Ta_Hf(-2)", "binding_eV": {"HSE06": 0.12, "PBE0": 0.12, "r2SCAN": 0.13, "r2SCAN_in_the_large_cell": 0.11}}, {"reaction": "Mg_Hf(-2) + Ta_Hf(-1) → Mg_Hf–Ta_Hf(-3)", "binding_eV": {"HSE06": -0.32, "PBE0": -0.33, "r2SCAN": -0.29, "r2SCAN_in_the_large_cell": -0.32}}], "by_fermi_level_in_HSE06": [{"fermi_level": "the host's own trapped hole's", "reaction": "Mg_Hf(+2) + Ta_Hf(+1) + 2 e⁻ → Mg_Hf–Ta_Hf(+1)", "doubt": "Undecided, since in HSE06 it would move by -0.4 eV with the rearranged states that aren't counted.", "binding_eV": {"HSE06": -0.36}}, {"fermi_level": "mid-gap", "reaction": "Mg_Hf(-2) + Ta_Hf(+1) → Mg_Hf–Ta_Hf(-1)", "binding_eV": {"HSE06": 0.6}}, {"fermi_level": "the conduction band's bottom", "reaction": "Mg_Hf(-2) + Ta_Hf(-1) → Mg_Hf–Ta_Hf(-3)", "binding_eV": {"HSE06": -0.32}}], "between_neutral_defects_in_HSE06": {"binding_eV": {"HSE06": 3.35}, "with_their_carriers_in_the_crystal": []}, "further_apart_in_r2SCAN": {"charge": -1, "about": "Some pairings beyond nearest neighbours, on the nearest pair's kinds of site, each relaxed once at its spin, with no search. A negative energy means that it's bound more strongly.", "pairings": [{"sites_apart_Å": 4.54, "energy_above_the_nearest_pair_eV": {"r2SCAN": 0.25}}]}}, "stable_charges_in_HSE06": [1, -1, -2, -3], "charge_transition_levels": [{"transition": "(+1/-1)", "above_valence_band_eV": {"HSE06": 1.12, "PBE0": 1.5, "r2SCAN": 0.28, "r2SCAN_in_the_large_cell": 0.3}, "below_conduction_band_in_HSE06_eV": 4.57}, {"transition": "(-1/-2)", "above_valence_band_eV": {"HSE06": 5.04, "PBE0": 5.43, "r2SCAN": 4.31, "r2SCAN_in_the_large_cell": 4.32}, "below_conduction_band_in_HSE06_eV": 0.65}, {"transition": "(-2/-3)", "above_valence_band_eV": {"HSE06": 5.62, "PBE0": 6.03, "r2SCAN": 4.77, "r2SCAN_in_the_large_cell": 4.78}, "below_conduction_band_in_HSE06_eV": 0.07}], "levels_of_metastable_charges_between": [{"transition": "(+1/0)", "above_valence_band_eV": {"HSE06": 1.4, "r2SCAN": 0.4}, "below_conduction_band_in_HSE06_eV": 4.28}, {"transition": "(0/-1)", "above_valence_band_eV": {"HSE06": 0.83, "r2SCAN": 0.16}, "below_conduction_band_in_HSE06_eV": 4.86}], "parts_alone": {"Mg_Hf": {"stable_charges_in_HSE06": [2, 1, 0, -2], "charge_transition_levels": [{"transition": "(+2/+1)", "above_valence_band_eV": {"HSE06": 0.16, "PBE0": 0.54}, "below_conduction_band_in_HSE06_eV": 5.53}, {"transition": "(+1/0)", "above_valence_band_eV": {"HSE06": 0.61, "PBE0": 0.99}, "below_conduction_band_in_HSE06_eV": 5.08}, {"transition": "(0/-2)", "above_valence_band_eV": {"HSE06": 1.32, "PBE0": 1.7, "r2SCAN": 0.48, "r2SCAN_in_the_large_cell": 0.48}, "below_conduction_band_in_HSE06_eV": 4.37}], "levels_of_metastable_charges_between": [{"transition": "(0/-1)", "above_valence_band_eV": {"HSE06": 1.61, "PBE0": 1.99, "r2SCAN": 0.58, "r2SCAN_in_the_large_cell": 0.6}, "below_conduction_band_in_HSE06_eV": 4.08}, {"transition": "(-1/-2)", "above_valence_band_eV": {"HSE06": 1.03, "PBE0": 1.42, "r2SCAN": 0.37, "r2SCAN_in_the_large_cell": 0.36}, "below_conduction_band_in_HSE06_eV": 4.66}]}, "Ta_Hf": {"stable_charges_in_HSE06": [1, 0, -1], "charge_transition_levels": [{"transition": "(+1/0)", "above_valence_band_eV": {"HSE06": 4.55, "PBE0": 4.95, "r2SCAN": 3.86, "r2SCAN_in_the_large_cell": 3.86}, "below_conduction_band_in_HSE06_eV": 1.13}, {"transition": "(0/-1)", "above_valence_band_eV": {"HSE06": 5.18, "PBE0": 5.58, "r2SCAN": 4.34, "r2SCAN_in_the_large_cell": 4.34}, "below_conduction_band_in_HSE06_eV": 0.51}]}}, "states": [{"method": "HSE06", "charge": 1, "stable_for_fermi_levels_eV": [0.0, 1.12], "net_spin_μB": 0, "structure": "One Ta lies on a 7-fold site of Hf, with 7 O at 1.88 to 2.26 Å. One Mg lies on a 7-fold site of Hf, with 7 O at 2.03 to 2.31 Å. Those two atoms are 3.80 Å apart. Of the host's other atoms, these have drawn together: O–O from 2.79 to 1.46 Å. Of the host's other atoms, these have drawn apart: Hf–O from 2.14 to 3.05 Å.", "energy_eV": {"HSE06": 19592.576}, "of_which_Kumagai_Oba_correction_eV": -0.165, "nearest_atoms": ["Ta 1.48 -1.17 -0.21", "Mg -1.48 1.17 0.21", "O 0.39 0.16 0.52", "O -0.11 -2.29 -0.49", "O -2.07 -0.14 -1.22", "O 0.80 -0.57 -2.04", "O -0.24 2.80 0.34", "O 2.14 -2.61 1.12", "O 3.02 -0.12 -1.13", "O -2.50 -0.19 1.45", "O -0.35 2.37 1.73", "O 2.66 -0.18 1.41", "O -2.94 2.51 1.28", "O 2.59 -2.73 -1.42", "O -2.42 2.48 -1.44"], "next_state_found": {"method": "HSE06", "higher_by_eV": {"HSE06": 0.04}, "net_spin_μB": 0, "structure": "One Mg lies on a 7-fold site of Hf, with 7 O at 2.04 to 2.31 Å. One Ta lies on a 7-fold site of Hf, with 7 O at 1.94 to 2.22 Å. Those two atoms are 3.22 Å apart. Of the host's other atoms, these have drawn together: O–O from 2.79 to 1.46 Å. Of the host's other atoms, these have drawn apart: Hf–O from 2.14 to 3.04 Å."}}, {"method": "HSE06", "charge": 0, "stable_for_fermi_levels_eV": null, "net_spin_μB": 1, "structure": "One Ta lies on a 7-fold site of Hf, with 7 O at 1.88 to 2.26 Å. One Mg lies on a 7-fold site of Hf, with 7 O at 2.00 to 2.49 Å. Those two atoms are 3.40 Å apart. Its largest moments, in μB, are 0.87 on O.", "energy_eV": {"HSE06": 19593.979}, "of_which_Kumagai_Oba_correction_eV": 0}, {"method": "HSE06", "charge": -1, "stable_for_fermi_levels_eV": [1.12, 5.04], "net_spin_μB": 0, "structure": "One Mg lies on a 7-fold site of Hf, with 7 O at 2.04 to 2.47 Å. One Ta lies on a 7-fold site of Hf, with 7 O at 1.89 to 2.23 Å. Those two atoms are 3.18 Å apart.", "energy_eV": {"HSE06": 19594.807}, "of_which_Kumagai_Oba_correction_eV": 0.35, "nearest_atoms": ["Mg -1.17 0.20 -1.06", "Ta 1.17 -0.20 1.06", "O -0.36 0.89 0.92", "O 0.08 -1.64 1.78", "O 0.56 -0.82 -0.71", "O -0.08 1.77 -1.81", "O 1.88 1.24 2.44", "O 2.80 -1.26 0.16", "O -1.89 -1.22 -2.53", "O -2.76 1.38 -0.07", "O 2.29 1.33 -0.10", "O 2.33 -1.20 2.69", "O -2.33 -1.34 0.13", "O -2.45 1.37 -2.81"], "next_state_found": {"method": "HSE06", "higher_by_eV": {"HSE06": 0.02}, "net_spin_μB": 0, "structure": "One Ta lies on a 7-fold site of Hf, with 7 O at 1.87 to 2.27 Å. One Mg lies on a 7-fold site of Hf, with 7 O at 2.01 to 2.43 Å. Those two atoms are 3.40 Å apart."}}, {"method": "HSE06", "charge": -2, "stable_for_fermi_levels_eV": [5.04, 5.62], "net_spin_μB": 1, "structure": "One Ta lies on a 7-fold site of Hf, with 7 O at 1.99 to 2.25 Å. One Mg lies on a 7-fold site of Hf, with 7 O at 2.04 to 2.53 Å. Those two atoms are 3.15 Å apart. Its largest moments, in μB, are 0.65 on Ta.", "energy_eV": {"HSE06": 19599.846}, "of_which_Kumagai_Oba_correction_eV": 0.879, "nearest_atoms": ["Ta -1.18 -0.20 -1.02", "Mg 1.18 0.20 1.02", "O -0.56 -0.81 0.77", "O 0.46 0.91 -0.88", "O -0.02 -1.65 -1.81", "O 0.11 1.78 1.84", "O -1.83 1.29 -2.48", "O -2.85 -1.30 -0.07", "O 1.93 -1.22 2.55", "O 2.85 1.38 0.10", "O -2.28 1.36 0.14", "O -2.32 -1.21 -2.68", "O 2.37 -1.34 -0.11", "O 2.49 1.38 2.84"], "next_state_found": {"method": "HSE06", "higher_by_eV": {"HSE06": 0.02}, "net_spin_μB": 1, "structure": "One Mg lies on a 7-fold site of Hf, with 7 O at 2.04 to 2.50 Å. One Ta lies on a 7-fold site of Hf, with 7 O at 1.94 to 2.26 Å. Those two atoms are 3.79 Å apart. Its largest moments, in μB, are 0.67 on Ta."}}, {"method": "HSE06", "charge": -3, "stable_for_fermi_levels_eV": [5.62, 5.69], "net_spin_μB": 2, "structure": "One Mg lies on a 7-fold site of Hf, with 7 O at 2.00 to 2.59 Å. One Ta lies on a 7-fold site of Hf, with 7 O at 2.05 to 2.28 Å. Those two atoms are 3.16 Å apart. Its largest moments, in μB, are 1.20 on Ta.", "energy_eV": {"HSE06": 19605.466}, "of_which_Kumagai_Oba_correction_eV": 1.576, "nearest_atoms": ["Mg 1.20 -0.19 1.01", "Ta -1.20 0.19 -1.01", "O -0.49 0.86 0.80", "O 0.51 -0.92 -0.85", "O 0.16 -1.78 1.86", "O 0.04 1.72 -1.79", "O -1.79 -1.35 -2.51", "O -2.87 1.30 -0.01", "O -2.25 -1.40 0.16", "O 1.98 1.21 2.58", "O 2.43 1.34 -0.09", "O 2.91 -1.38 0.13", "O -2.34 1.23 -2.69", "O 2.55 -1.39 2.87"], "next_state_found": {"method": "HSE06", "higher_by_eV": {"HSE06": 0.07}, "net_spin_μB": 2, "structure": "One Mg lies on a 7-fold site of Hf, with 7 O at 2.02 to 2.51 Å. One Ta lies on a 7-fold site of Hf, with 7 O at 2.09 to 2.26 Å. Those two atoms are 3.96 Å apart. Its largest moments, in μB, are 1.25 on Ta and 0.10 on O."}}, {"method": "HSE06", "charge": -5, "stable_for_fermi_levels_eV": null, "net_spin_μB": 0, "structure": "One Ta lies on a 7-fold site of Hf, with 7 O at 2.04 to 2.50 Å and 1 Hf at 2.75 Å. One Mg lies on a 7-fold site of Hf, with 7 O at 2.02 to 2.53 Å. Those two atoms are 4.22 Å apart.", "energy_eV": {"HSE06": 19617.887}, "of_which_Kumagai_Oba_correction_eV": 3.374}], "search": {"charges_tried": [-5, -4, -3, -2, -1, 0, 1, 2], "r2SCAN_relaxations_in_the_small_cell": 430, "r2SCAN_relaxations_in_the_main_cell": 49, "HSE06_relaxations": 40}, "host_crystal": {"lattice": "relaxed in r²SCAN", "primitive_cell_Å": ["5.1140 0.0000 -0.0063", "0.0000 5.1815 0.0000", "-0.8642 0.0000 5.2243"], "atoms_Å": ["Hf 0.8923 0.2168 1.5230", "Hf 3.3574 4.9648 3.6950", "Hf 3.7896 2.8075 1.0828", "Hf 0.4602 2.3740 4.1351", "O -0.1845 3.8465 2.7241", "O 4.4343 1.3350 2.4938", "O 4.0022 1.2557 5.1060", "O 0.2476 3.9258 0.1120", "O 1.6318 0.8613 3.4243", "O 2.6180 4.3202 1.7937", "O 2.1859 3.4521 4.4058", "O 2.0639 1.7294 0.8121"], "static_permittivity_in_r2SCAN_xx_yy_zz": [19.8, 18.3, 15.0], "supercells": {"small": {"atoms": 96, "nearest_image_Å": 10.6}, "main": {"atoms": 144, "nearest_image_Å": 12.4, "matrix": [[-1, 2, -1], [1, 2, 1], [2, -1, -1]], "k_point": [0.23, -0.23, -0.208]}, "large": {"atoms": 288, "nearest_image_Å": 15.9}}}, "notes_on_the_results": {"notes_with_values_in_HSE06_unless_they_name_another_method": ["Mg_Hf–Ta_Hf(+1) has more bonds between the host's anions than at -1, so its further holes may be held by the rearranged host as much as by the defect.", "Mg_Hf–Ta_Hf(+2) has a state in which atoms of the host have joined or left their sites to take the further holes, which isn't counted. It would lie under the less positive charges for a Fermi level below 0.59 eV.", "Mg_Hf(+2) has more bonds between the host's anions than at -2, so its further holes may be held by the rearranged host as much as by the defect.", "Mg_Hf(+1) has more bonds between the host's anions than at -2, so its further holes may be held by the rearranged host as much as by the defect.", "Mg_Hf(+1) has a state in which atoms of the host have joined or left their sites to take the further holes, which isn't counted. It would lie under the less positive charges for a Fermi level below 0.79 eV. The state that is given lies 0.19 eV above it.", "Mg_Hf(+2) has a state in which atoms of the host have joined or left their sites to take the further holes, which isn't counted. It would lie under the less positive charges for a Fermi level below 0.81 eV. The state that is given lies 0.86 eV above it.", "In HSE06 the host traps a hole by itself, 0.10 eV from the band's edge, so a further one that a defect holds no more than 0.05 eV deeper isn't counted."]}, "run_times": ["search of many r²SCAN relaxations, four at a time, in the small cell, 12 runs (96 atoms): 1,734 to 4,314 s each on 16 vCPUs (AMD EPYC).", "r²SCAN relaxation, in the main cell, 51 runs: 76 to 561 s each on 8 vCPUs (AMD EPYC, Intel Xeon).", "HSE06 band edges, in the primitive cell (12 atoms): 17 s on 32 vCPUs (AMD EPYC).", "r²SCAN band edges, in the primitive cell, 2 runs (12 atoms): 8 to 42 s each on 32 vCPUs (AMD EPYC).", "HSE06 relaxation, in the main cell, 41 runs: 7 to 42 s each on one H100.", "r²SCAN relaxation, in the large cell: 94 s on 32 vCPUs (AMD EPYC).", "r²SCAN relaxation, in the large cell, 5 runs: 7 to 16 s each on one H100.", "PBE0 relaxation, in the main cell, 6 runs: 6 to 19 s each on one H100.", "PBE0 band edges, in the primitive cell (12 atoms): 15 s on 32 vCPUs (AMD EPYC)."]}